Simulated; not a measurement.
{"formula": "WS2", "space_group": "P6_3/mmc", "property": "point defect", "of": {"defect": "F on S's site"}, "method": {"name": "HSE06 supercell at one k-point, with the atoms held where r²SCAN+rVV10 left them after a search in PBEsol, and corrected for its size", "program": "VASP 6.6.1, with our DFT code for the band gap and the permittivities, and pydefect 0.10.1 for the correction", "known_error": "Twenty donors' levels were 0.13 eV from measured ones on average, but the eight deeper than 0.1 eV were 0.3 off and the worst 1.2."}, "notes": ["Charges from +1 to −1 were calculated, in a supercell of 54 atoms whose images lie 9.5 Å apart. There, at one mean-value k-point, away from Γ, VASP relaxed nine defect structures with PBEsol, and then, with r²SCAN+rVV10, the best at each charge that the defect held. A relaxation stops, often at its first step in the second functional, once it is predicted to gain under 4 meV more in the first or 8 meV in the second, and that gain is counted. One that runs out of steps may have up to 50 meV left. The size correction (after Kumagai and Oba) uses a static permittivity of 5.2 to 13.2 by axis.", "Only the nearest neighbours are listed, so longer bonds may be left out.", "The remaining notes are on the crystal's structure and ground state.", "A crystal with this formula and space group has been made, but this one began from another, predicted structure, and needn't have the same arrangement of atoms.", "The gap in r²SCAN+rVV10 is typically 20 to 30% too narrow, by our tests."], "caution": "Some of these results are doubtful; see the notes after them.", "values": {"host_band_gap_eV": 1.66, "stable_charges": [1, 0, -1], "transition_levels": [{"charges": "+1/0", "above_valence_band_eV": 0.58, "below_conduction_band_eV": 1.08}, {"charges": "0/-1", "above_valence_band_eV": 1.55, "below_conduction_band_eV": 0.11}]}, "structure": {"cell": {"a": 3.173, "c": 12.623}, "sites": [["W", "2b", 0, 0, 0.25], ["S", "4f", "1/3", "2/3", 0.1263]], "relaxed_in": "r²SCAN+rVV10", "starting_structure": "a calculated one from the Open Quantum Materials Database"}, "ground_state": {"method": "r²SCAN+rVV10", "program": "our DFT code", "energy_above_hull_meV_per_atom": 6, "magnetic_order": "none"}, "notes_on_the_results": {"notes": ["VASP then ran HSE06 on three of the defect's structures and on the perfect cell, with the atoms held. Those are the states that were stable in r²SCAN or might become so, and the hybrid hasn't tested any other charge. The valence-band top is the perfect cell's highest level, moved by r²SCAN's step from its k-point to the true top, and the gap of 1.7 eV is HSE06's by our DFT code. These values leave out spin–orbit coupling, which narrows the ground state's gap by 0.06 eV.", "As the Fermi level rises through the gap, the defect's charge goes from +1 to 0, then −1. (+1/0) lies 0.58 eV above the valence-band top and 1.08 eV below the conduction-band bottom. (0/−1) lies 1.55 eV above the valence-band top and 0.11 eV below the conduction-band bottom.", "Counting from the valence-band top, the study from r²SCAN+rVV10's energies, in the same gap, has (+1/0) at 0.63 eV; (0/−1) at 1.43 eV.", "At a charge of +1, it has 3 W at 2.22 Å, where S had 3 W at 2.41 Å, and lies 0.3 Å off the site. At a charge of 0, with one unpaired electron and 75% of the atoms' spin on one W, it has 2 W at 2.15 Å, where S had 3 W at 2.41 Å (of which 1 W is now 2.73 Å away), and lies 0.5 Å off the site. At a charge of −1, it has 2 W at 2.16 to 2.19 Å, where S had 3 W at 2.41 Å (of which 1 W is now 2.97 Å away), and lies 0.6 Å off the site.", "The level (0/−1) lies so near the conduction-band bottom that the charge −1 may not be stable.", "The remaining notes are on the crystal's structure and ground state.", "The crystal lies 6 meV per atom above another structure of this formula, a measured one (COD 9012191) in space group P6_3/mmc too but with its atoms arranged differently."]}, "run_times": {"this_property": ["Our DFT code, r²SCAN single point, 2 runs (6 atoms): 3 s (98 k-points) and 4 s (432 k-points) on 4 vCPUs (AMD EPYC).", "Our DFT code, r²SCAN single point with band energies, 4 runs (6 atoms): from 3 s (98 k-points, bands at 14 k-points) to 6 s (243 k-points, bands at 4 k-points) on 4 vCPUs (AMD EPYC), summing to 19 s.", "Our DFT code, HSE06 single point with band energies (6 atoms, 243 k-points, bands at 4 k-points): 52 s on 16 vCPUs (AMD EPYC).", "Our DFT code, r²SCAN DFPT Γ-point phonons, permittivity and Born charges with their ground state (6 atoms, 243 k-points, further k-points of its own for the field's response): 17 s on 16 vCPUs (AMD EPYC).", "pydefect, finite-size charge corrections, 10 runs: 2 to 3 s each on 4 vCPUs (AMD EPYC), summing to 27 s.", "Its runs, timed or not, include those on the perfect crystal, and the semilocal search for the defect's structures."]}}